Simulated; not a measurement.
{"formula": "ZnAs2", "space_group": "P2_1/c", "property": "point defect", "of": {"defect": "S on As's site", "site": ["As", "4e", 0.067, 0.7442, 0.8924]}, "method": {"name": "HSE06 supercell at one k-point, with the atoms held where r²SCAN left them after a search in PBEsol, and corrected for its size", "program": "VASP 6.6.1, with our DFT code for the band gap and the permittivities, and pydefect 0.10.1 for the correction", "known_error": "Twenty donors' levels were 0.13 eV from measured ones on average, but the eight deeper than 0.1 eV were 0.3 off and the worst 1.2."}, "notes": ["Only the nearest neighbours are listed, so longer bonds may be left out."], "caution": "Some of these results are doubtful; see the notes after them.", "values": {"host_band_gap_eV": 0.91, "stable_charges": [1, -1], "further_charges_may_be_stable": true, "transition_levels": [{"charges": "+1/-1", "above_valence_band_eV": 0.82, "below_conduction_band_eV": 0.1}]}, "structure": {"cell": {"a": 9.274, "b": 7.69, "c": 8.015, "beta": 102.48}, "sites": [["Zn", "4e", 0.0817, 0.2493, 0.3946], ["Zn", "4e", 0.3888, 0.6002, 0.2232], ["As", "4e", 0.067, 0.7442, 0.8924], ["As", "4e", 0.2377, 0.5127, 0.4329], ["As", "4e", 0.2434, 0.5082, 0.9364], ["As", "4e", 0.3852, 0.5759, 0.7194]], "relaxed_in": "r²SCAN", "starting_structure": "a measured one from the Crystallography Open Database"}, "ground_state": {"method": "r²SCAN", "program": "our DFT code", "energy_above_hull_meV_per_atom": 0, "magnetic_order": "none"}, "notes_on_the_results": {"notes": ["Charges from +1 to −1 were calculated, in a supercell of 48 atoms whose images lie 10.9 Å apart. There, at one mean-value k-point, away from Γ, VASP relaxed twelve defect structures with PBEsol, and then, with r²SCAN, the best at each charge that the defect held. A relaxation stops, often at its first step in the second functional, once it is predicted to gain under 4 meV more in the first or 8 meV in the second, and that gain is counted. One that runs out of steps may have up to 50 meV left. The size correction (after Kumagai and Oba) uses a static permittivity of 11.2 to 12.5 by axis, from our DFT code's perturbation theory with r²SCAN. That functional gives this crystal a direct gap of only 0.52 eV, so the permittivity is a rough one, from a coarse k-mesh that avoids the points of high symmetry. Of three sites it is on the one that is lowest at a charge of +1, by 0.20 and 0.25 eV in PBEsol. Its other charges were started only there, and on another site its levels may differ. Of the four sites that As has, only three were calculated.", "VASP then ran HSE06 on two of the defect's structures and on the perfect cell, with the atoms held. Those are the states that were stable in r²SCAN or might become so, and the hybrid hasn't tested any other charge. The valence-band top is the perfect cell's highest level, moved by r²SCAN's step from its k-point to the true top, and the gap of 0.9 eV is HSE06's by our DFT code.", "As the Fermi level rises through the gap, the defect's charge goes from +1 to −1. (+1/−1) lies 0.82 eV above the valence-band top and 0.10 eV below the conduction-band bottom. It takes more than one electron at once, but there the charge 0 lies 0.08 eV higher by a hydrogen-like estimate, so near that a negative U isn't shown.", "Counting from the valence-band top, the study from r²SCAN's energies, in the same gap, has (+1/−1) at 0.67 eV.", "At a charge of +1, it has 2 As at 2.35 Å and 2 Zn at 2.44 Å, where As had 2 Zn at 2.41 Å and 2 As at 2.42 Å. At a charge of −1, it has 1 As at 2.29 Å and 2 Zn at 2.32 Å, where As had 2 Zn at 2.41 Å and 2 As at 2.42 Å, and one As atom has moved 1.2 Å away from the defect's site.", "The level (+1/−1) lies so near the conduction-band bottom that the charge −1 may not be stable.", "The remaining notes are on the crystal's structure and ground state.", "At its size, the gap in r²SCAN is typically 20 to 40% too narrow, by our tests, and can be under half the real one."]}, "run_times": {"this_property": ["Our DFT code, r²SCAN single point (24 atoms, 3×3×3 k-mesh): 22 s on 4 vCPUs (AMD EPYC).", "Our DFT code, HSE06 single point with band energies (24 atoms, 30 k-points, bands at 2 k-points): 3.9 min on 32 vCPUs (AMD EPYC).", "Our DFT code, r²SCAN single point with band energies (24 atoms, 36 k-points, bands at 4 k-points): 10 s on 16 vCPUs (AMD EPYC).", "Our DFT code, r²SCAN DFPT permittivity and Born charges with their ground state (24 atoms, 18 k-points): 9.9 min on 16 vCPUs (AMD EPYC).", "Our DFT code, r²SCAN DFPT Γ-point phonons with their ground state (24 atoms, 18 k-points): 60 min on 16 vCPUs (AMD EPYC).", "pydefect, finite-size charge corrections, 13 runs: 2 to 3 s each on 4 vCPUs (AMD EPYC), summing to 30 s.", "Its runs, timed or not, include those on the perfect crystal, and the semilocal search for the defect's structures."]}}